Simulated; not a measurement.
{"formula": "C20H22CdN8O6", "space_group": "P-1", "property": "surface energy and band edges", "of": {"face": "(0 1 2)", "termination": "H (out of CH), with H (out of CNH) at 0.62 Å, C (out of C2N) at 0.90 Å, H (out of CH) at 1.19 Å, H at 1.48 Å, N (out of O2NH) at 1.70 Å, H at 1.86 Å, C (out of CH) at 2.09 Å, C at 2.21 Å, H (out of CH) at 2.63 Å, H at 2.71 Å, O2H (out of O2NH) at 3.06 Å, H at 3.37 Å, C (out of CH) at 3.55 Å, CN (out of C2N) at 3.74 Å, CN (out of CNH) at 4.01 Å, CO at 4.22 Å, C at 4.39 Å, NH at 4.53 Å, C (out of CH) at 4.71 Å and CdC2H2 at 4.97 Å beneath it as cut"}, "method": {"name": "r²SCAN+rVV10 on a slab, with HSE06 for the band edges that are marked so", "program": "dft", "known_error": "In our tests on ten faces, ionisation energies were on average 0.4 eV off in HSE06 and 0.8 in r²SCAN, and up to 1.1 and 1.7 too low (MgO), and seven faces' affinities 0.3 and 0.4 eV off on average, and up to 0.9 and 1.2; the surface energy is untested."}, "notes": ["Layers, chains or molecules can stay where the learned potential left them, with forces under the limit, so the outer atoms' moves are unsure.", "The cut isn't flat, but goes round some atoms.", "The cut breaks no bond between nearest neighbours.", "The slab is bare and stoichiometric. A learned potential (PET-OMat) chose its cut and starting positions, from which r²SCAN+rVV10 relaxed it, with its middle held. A reconstruction may have been missed.", "The remaining notes are on the crystal's structure and ground state.", "The gap in r²SCAN+rVV10 is typically 20 to 30% too narrow, by our tests."], "caution": "Some of these results are doubtful; see the notes after them.", "structure": {"cell": {"a": 5.572, "b": 9.634, "c": 11.041, "alpha": 69.09, "beta": 79.4, "gamma": 83.13}, "sites": [["Cd", "1a", 0, 0, 0], ["C", "2i", 0.0161, 0.6035, 0.2054], ["C", "2i", 0.0426, 0.5357, 0.7075], ["C", "2i", 0.0939, 0.3929, 0.3941], ["C", "2i", 0.1643, 0.1201, 0.2013], ["C", "2i", 0.2129, 0.6735, 0.2185], ["C", "2i", 0.2949, 0.4578, 0.4061], ["C", "2i", 0.3538, 0.5967, 0.3188], ["C", "2i", 0.4508, 0.3161, 0.1153], ["C", "2i", 0.4668, 0.8666, 0.1337], ["C", "2i", 0.4768, 0.1151, 0.3283], ["O", "2i", 0.0601, 0.1658, 0.1019], ["O", "2i", 0.1443, 0.1931, 0.5807], ["O", "2i", 0.1521, 0.8051, 0.5229], ["N", "2i", 0.0254, 0.2516, 0.4895], ["N", "2i", 0.2647, 0.8146, 0.1322], ["N", "2i", 0.3464, 0.1859, 0.2171], ["N", "2i", 0.3539, 0.0797, 0.8681], ["H", "2i", 0.0865, 0.3392, 0.8746], ["H", "2i", 0.1095, 0.0197, 0.2846], ["H", "2i", 0.1932, 0.5909, 0.7165], ["H", "2i", 0.3406, 0.3548, 0.0365], ["H", "2i", 0.3433, 0.9287, 0.7049], ["H", "2i", 0.4016, 0.3976, 0.4834], ["H", "2i", 0.3744, 0.0235, 0.3999], ["H", "2i", 0.3613, 0.7125, 0.922], ["H", "2i", 0.451, 0.4039, 0.1564], ["H", "2i", 0.5089, 0.6494, 0.3268], ["H", "2i", 0.4998, 0.1957, 0.3731]], "relaxed_in": "r²SCAN+rVV10", "starting_structure": "a measured one from the Crystallography Open Database", "slab": {"atoms": 171, "thickness_A": 15.8, "surface_cell": {"a": 5.57, "b": 18.47, "gamma": 89.2}}}, "values": {"surface_energy_J_per_m2": null, "ionisation_energy_eV": 5.03, "electron_affinity_eV": 2.9, "ionisation_energy_hse06_eV": 5.4, "electron_affinity_hse06_eV": 2.56, "gap_at_face_eV": 2.12, "tensile_surface_stress_averaged_over_directions_N_per_m": 0.1, "outer_atoms_move_out_from_slab_middle_A": {"H": 0.04}}, "ground_state": {"method": "r²SCAN+rVV10", "program": "dft", "energy_above_hull_meV_per_atom": 315, "magnetic_order": "none"}, "notes_on_the_results": {"notes": ["Relaxed in a learned potential, the crystal would itself distort in this face's cell. That may have lowered the surface energy by up to 0.04 J/m², so it isn't given as a value. The slab's free planes may have distorted too, so its other values are less sure.", "The remaining notes are on the crystal's structure and ground state.", "Its volume ends 7% smaller than in the measured structure from which it began. The calculation leaves out thermal and zero-point expansion."]}, "run_times": {"this_property": ["The learned potential PET-OMat, first guess at the structure, which DFT may not use (57 atoms): 37 s on 4 vCPUs (AMD EPYC).", "The learned potential PET-OMat, screening and relaxations of candidate slabs, 2 runs: 8.9 min (at most 128 atoms, 7 faces) and 13 min (at most 200 atoms, 5 faces) on 16 vCPUs (AMD EPYC).", "r²SCAN+rVV10 relaxation in a fixed cell, 2 runs (3 k-points, cell with vacuum): 2.8 min (114 atoms, 20 steps) and 3.7 min (171 atoms, 12 steps) on 16 vCPUs (Intel Xeon).", "r²SCAN+rVV10 single point, 4 runs: from 19 s (57 atoms, 40 k-points) to 84 s (171 atoms, 8 k-points, cell with vacuum) on 16 vCPUs, summing to 2.8 min.", "r²SCAN+rVV10 single point with band energies, 3 runs: from 13 s (57 atoms, 16 k-points, bands at 1 k-point) to 2.9 min (171 atoms, 8 k-points, bands at 14 k-points, cell with vacuum) on 16 vCPUs (Intel Xeon), summing to 3.4 min.", "HSE06 single point with band energies (57 atoms, 24 k-points, bands at 2 k-points): 53 s on 32 vCPUs (Intel Xeon).", "HSE06 single point (114 atoms, 3 k-points, cell with vacuum): 2.3 min on 16 vCPUs (Intel Xeon).", "Together these used 10 vCPU-hours."]}}